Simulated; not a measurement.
{"formula": "Cs5AgSb2", "space_group": "R-3m", "property": "orbital make-up of the electronic states", "method": {"name": "r²SCAN+rVV10, with Löwdin's projections of the states", "program": "our DFT code", "known_error": "In our tests on 61 crystals, our DFT code and VASP agreed within 0.05 eV on a centre and 1 point on a share nine times in ten, but another choice of orbitals often changes a share by 10 to 60% of itself, and typically moves a centre by 0.1 eV, or by 0.3 for an early metal's d and 0.7 for a metal's p."}, "notes": ["Our DFT code projects the states on free atoms' orbitals, made orthogonal by Löwdin's method, and our own script averages over energy, so counts and shares are approximate.", "A shell's centre is the mean energy of the middle 80% of its filled states, over all its element's atoms, and its marks are the means around their 10% and 90% points. Its count includes its share of the bonds, so a formally empty shell has one too.", "Energies are from the valence-band top, and states are counted down to −12 eV, or −17 for Cs 5p, Sb 5s and Sb 5p. A shell may have gaps between its marks, so its centre is a mean and needn't be a level. Weight in a distant band can pull a mark far out, and the centre too.", "The shares of the highest filled and the lowest empty state are means over any states that are degenerate with them. Those within 0.3 eV can differ, since a flatter band nearby can outweigh that state.", "The empty d shell of Cs isn't projected on, so the other atoms' shares take in part of that weight.", "These states are calculated without spin–orbit coupling, which would split Cs 5p and Sb 5p.", "The remaining notes are on the crystal's structure and ground state.", "The gap in r²SCAN+rVV10 is typically 20 to 30% too narrow, by our tests."], "caution": "Some of these results are doubtful; see the notes after them.", "values": {"filled_shells": {"Cs 5p": {"electrons_per_atom": 6.0, "centre_eV": -9.99, "lower_mark_eV": -10.7, "upper_mark_eV": -9.5}, "Ag 4d": {"electrons_per_atom": 9.9, "centre_eV": -4.12, "lower_mark_eV": -4.2, "upper_mark_eV": -4.0}, "Sb 5s": {"electrons_per_atom": 1.8, "centre_eV": -7.76, "lower_mark_eV": -8.7, "upper_mark_eV": -6.5}, "Sb 5p": {"electrons_per_atom": 4.7, "centre_eV": -0.72, "lower_mark_eV": -2.3, "upper_mark_eV": -0.2}}, "shares_within_0.3_eV_of_the_valence_band_top_percent": {"Sb 5p": 82, "Ag 4d": 4, "the rest": 14}, "shares_within_0.3_eV_of_the_conduction_band_bottom_percent": {"Sb 5p": 2, "Sb 5s": 2, "the rest": 95}, "shares_of_the_highest_filled_state_percent": {"Sb 5p": 89, "Ag 4d": 4, "the rest": 8}, "shares_of_the_lowest_empty_state_percent": {"the rest": 100}}, "structure": {"cell": {"a": 6.421, "c": 30.052}, "sites": [["Cs", "3a", 0, 0, 0], ["Cs", "6c", 0, 0, 0.1379], ["Cs", "6c", 0, 0, 0.2836], ["Ag", "3b", 0, 0, 0.5], ["Sb", "6c", 0, 0, 0.4113]], "relaxed_in": "r²SCAN+rVV10", "starting_structure": "a calculated one from the Alexandria database"}, "ground_state": {"method": "r²SCAN+rVV10", "program": "our DFT code", "energy_above_hull_meV_per_atom": 0, "magnetic_order": "none"}, "notes_on_the_results": {"notes": ["The highest energy at which Cs 5p holds most of the states is −9.40 eV, and the next band begins 1.15 eV above that.", "The rest of the states lies in shells that aren't named, such as most elements' outer s, or in no orbital, as between the atoms. At the conduction-band bottom it is so large that the named shells are a poor description. Most metals' empty p shells aren't projected on, so their neighbours' counts and shares take in part of that weight."]}, "run_times": {"this_property": ["Our DFT code, r²SCAN+rVV10 single point with density of states (8 atoms, 5×5×5 k-mesh, 10×10×10 k-mesh for the density of states): 13 s on 16 vCPUs (AMD EPYC)."]}}